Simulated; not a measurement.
{"formula": "Cs3Pb2NpTe6", "space_group": "C2/m", "property": "band gap", "method": {"name": "HSE06, without phonons or spin–orbit coupling", "program": "dft", "known_error": "In our tests HSE06 gave no result for about one crystal in 500."}, "notes": ["The remaining notes are on the crystal's structure and ground state.", "A partly filled 5f shell has several states in r²SCAN, and a calculation can end in one that is up to 0.1 eV per atom above the lowest, with another gap and another ranking of the magnetic orders.", "The ground state's moments on neptunium are the spins alone, without the orbital moments that spin–orbit coupling brings. The real moments on neptunium, and their order, may be quite different, or they may vanish.", "The ground state leaves out spin–orbit coupling, which may narrow or close its gap.", "Without spin–orbit coupling, the gap in r²SCAN+rVV10 of a compound of Pb, Bi or Po can be far wider than the real one, as it is in PbTe and Bi₂Te₃.", "r²SCAN+rVV10 can choose the wrong magnetic order, or give one to a crystal that really has none."], "values": {"band_gap_eV": null}, "structure": {"cell": {"a": 8.149, "b": 13.895, "c": 9.107, "beta": 106.78}, "sites": [["Cs", "2a", 0, 0, 0], ["Cs", "4g", 0, 0.3237, 0], ["Pb", "4h", 0, 0.1647, 0.5], ["Np", "2d", 0, 0.5, 0.5], ["Te", "4i", 0.251, 0, 0.6952], ["Te", "8j", 0.2199, 0.3441, 0.6916]], "relaxed_in": "r²SCAN+rVV10", "starting_structure": "a calculated one from the Alexandria database"}, "ground_state": {"method": "r²SCAN+rVV10", "program": "dft", "energy_above_hull_meV_per_atom": 60, "band_gap_eV": 0.25, "magnetic_order": "antiferromagnetic"}, "notes_on_the_results": {"notes": ["HSE06 gave no result. The electrons did not reach self-consistency."]}, "run_times": {"this_property": ["HSE06 single point with band energies, with its SCF unconverged, 4 runs (24 atoms, 6 k-points, bands at 8 k-points, spin-polarised): 3.7 to 11 min each on 32 vCPUs (Intel Xeon), summing to 26 min.", "PBEsol+U single point, 3 runs (24 atoms, 4 k-points, spin-polarised): 47 s to 13 min each on 4 vCPUs (Intel Xeon), summing to 15 min.", "PBEsol+U search for the lowest filling of the orbitals (24 atoms, 4 k-points, spin-polarised, light settings): 12 min on 4 vCPUs (Intel Xeon).", "Together these used 16 vCPU-hours."]}}